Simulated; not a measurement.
{"formula": "GaZrSbO6", "space_group": "P4_2nm", "property": "lattice thermal conductivity", "of": {"temperature_K": 300}, "method": {"name": "the phonons' Boltzmann equation with three-phonon, four-phonon and isotope scattering, and wave-like tunnelling between branches, on forces from r²SCAN", "program": "The DFT code, phono3py 4.13 and FourPhonon 1.3, with our own scripts for the force constants", "known_error": "In our test of r²SCAN near 300 K on 44 crystals that are bonded in three dimensions, it lay typically 13% above single crystals' measured values and 50% above polycrystals', and one in ten was off by a factor of 2."}, "notes": ["The conductivity is a mean over directions, for the perfect lattice as it is at 0 K, whether or not that survives to this temperature.", "The force constants were fitted to the forces in 78 randomly displaced supercells, with Born charges found by perturbation theory with r²SCAN.", "The strongest bonds set the cubic forces' share, which says little of a loosely held atom.", "The carriers' medians are weighted by the heat that each mode carries, and that of the free path needn't be the product of the other two. These medians follow whichever modes still carry the heat, so more scattering can raise them.", "Branches are counted from the lowest at each wavevector.", "The phonons' mesh has 405 wavevectors, and a listed mode's share of the heat is that of all its equivalent wavevectors together. The modes nearest Γ also stand for the longer waves that the mesh misses, so their shares, and those of the lowest frequencies, depend on the mesh.", "Tunnelling between branches is in the conductivity, and is left out of the shares of the heat and of the medians.", "The crystal is taken as perfectly ordered, and any mixing of its elements on one kind of site, as in a solid solution, would usually lower the conductivity, and greatly if their masses differ widely.", "Wavevectors q are in the reciprocal axes of the conventional cell.", "The values leave out spin–orbit coupling.", "The remaining notes are on the crystal's structure and ground state.", "The gap in r²SCAN is typically 20 to 30% too narrow, by our tests."], "values": {"conductivity_W_per_m_K": 11, "conductivity_by_axis_W_per_m_K": {"a": 10, "b": 10, "c": 11}, "isotopically_pure_conductivity_W_per_m_K": 11, "conductivity_in_100_nm_grains_W_per_m_K": 6.8, "conductivity_by_axis_within_one_100_nm_grain_W_per_m_K": {"a": 6.9, "b": 6.9, "c": 6.6}, "frequency_below_which_heat_is_carried_in_100_nm_grains_cm-1": {"50%": 106, "90%": 256}, "percent_of_heat_by_the_lowest_three_branches_in_100_nm_grains": 51, "lattice_thermal_diffusivity_mm2_per_s": 3.9, "isochoric_heat_capacity_MJ_per_m3_K": 2.69, "heat_carriers": {"median_free_path_nm": 36, "median_speed_km_per_s": 3.7, "median_lifetime_ps": 9.1, "percent_of_heat_capacity_that_carries_half_the_heat": 0.9}, "frequency_below_which_heat_is_carried_cm-1": {"50%": 79, "90%": 221}, "percent_of_heat_by_frequency_cm-1": {"0 to 50": 19, "50 to 100": 43, "100 to 150": 18, "150 to 200": 7, "200 to 250": 5, "250 to 300": 3, "over 300": 4}, "percent_of_heat_by_branch": {"1": 26, "2": 17, "3": 23, "4": 5, "5": 4, "6": 2, "7 to 54": 23}, "modes_that_carry_the_most_heat": [{"branch": 3, "at": "q = (1/9, 0, 1/5)", "equivalent_wavevectors": 8, "frequency_cm-1": 80, "speed_km_per_s": 7.3, "lifetime_ps": 19, "percent_of_heat": 6.2}, {"branch": 3, "at": "q = (0, 0, 1/5)", "equivalent_wavevectors": 2, "frequency_cm-1": 59, "speed_km_per_s": 8.2, "lifetime_ps": 48, "percent_of_heat": 5.3}, {"branch": 3, "at": "q = (1/9, 0, 0)", "equivalent_wavevectors": 4, "frequency_cm-1": 52, "speed_km_per_s": 6.5, "lifetime_ps": 28, "percent_of_heat": 4.5}, {"branch": 1, "at": "q = (1/9, 0, 0)", "equivalent_wavevectors": 4, "frequency_cm-1": 32, "speed_km_per_s": 4.0, "lifetime_ps": 69, "percent_of_heat": 4.1}, {"branch": 1, "at": "q = (1/9, 0, 1/5)", "equivalent_wavevectors": 8, "frequency_cm-1": 41, "speed_km_per_s": 3.7, "lifetime_ps": 37, "percent_of_heat": 3.2}, {"branch": 1, "at": "q = (1/9, 1/9, 0)", "equivalent_wavevectors": 4, "frequency_cm-1": 31, "speed_km_per_s": 2.7, "lifetime_ps": 110, "percent_of_heat": 2.5}, {"branch": 2, "at": "q = (1/9, 0, 1/5)", "equivalent_wavevectors": 8, "frequency_cm-1": 51, "speed_km_per_s": 4.7, "lifetime_ps": 16, "percent_of_heat": 2.2}, {"branch": 1, "at": "q = (2/9, 1/9, 1/5)", "equivalent_wavevectors": 16, "frequency_cm-1": 64, "speed_km_per_s": 3.9, "lifetime_ps": 16, "percent_of_heat": 2.1}], "heat_capacity_weighted_anharmonic_linewidth_percent_of_frequency": 1.8, "cubic_forces_at_classical_thermal_displacements_percent_of_harmonic": 14, "four_phonon_percent_of_heat_carrying_phonons_scattering": 4, "tunnelling_percent_of_conductivity": 6}, "structure": {"cell": {"a": 4.706, "c": 9.338}, "sites": [["Ga", "2a", 0, 0, 0], ["Zr", "2a", 0, 0, 0.3316], ["Sb", "2a", 0, 0, 0.6668], ["O", "4c", 0.1866, 0.1866, 0.8327], ["O", "4c", 0.1992, 0.1992, 0.5075], ["O", "4c", 0.2007, 0.2007, 0.161]], "relaxed_in": "r²SCAN", "starting_structure": "a calculated one from the Alexandria database"}, "ground_state": {"method": "r²SCAN", "program": "dft", "energy_above_hull_meV_per_atom": 49, "magnetic_order": "none"}, "notes_on_the_results": {"notes": ["The conductivity would be 4% higher without four-phonon scattering, and 1% higher in the relaxation-time approximation.", "Our own correction for the longest sound waves, which phono3py's mesh samples poorly, gives 14% of the conductivity.", "The grains' walls are taken to scatter every phonon. The conductivity in grains includes 0.61 W/(m K) of tunnelling, which was calculated again with the walls' scattering added to the modes' widths. The values by axis within one grain include tunnelling.", "Tunnelling isn't calculated again for the mean values without four-phonon scattering and with one isotope of each element, but is held at 0.60 W/(m K).", "By the fitted force constants, the lowest optical mode at Γ is 86 cm⁻¹, moving the atoms mostly perpendicular to c, with 64% of its kinetic energy on Zr and 23% on Sb; and the lowest mode of the waves that double the cell, at Z, is 59 cm⁻¹, moving the atoms mostly perpendicular to c, with 42% of its kinetic energy on Zr, 27% on Sb, 15% on Ga and 15% on O. A mode can be low because its atoms are heavy, so these shares needn't show which atom is held most loosely.", "A separate calculation of its harmonic spectrum, by frozen waves, found no imaginary mode at its own wavevectors."]}, "run_times": {"this_property": ["Drawing of randomly displaced supercells: 2 s on 4 vCPUs (AMD EPYC).", "r²SCAN single point, 22 runs: from 18 s (54 atoms, 6 k-points) to 25 s (54 atoms, 2×2×2 k-mesh) on 4 vCPUs (AMD EPYC), summing to 8.1 min.", "r²SCAN single point, 60 runs: from 8 s (72 atoms, 2×2×2 k-mesh) to 29 s (90 atoms, 2×2×2 k-mesh) on 16 vCPUs (AMD EPYC), summing to 14 min.", "r²SCAN DFPT permittivity and Born charges with their ground state (18 atoms, 75 k-points, further k-points of its own for the field's response): 15 s on 16 vCPUs (AMD EPYC).", "phono3py and FourPhonon, phonon Boltzmann transport with three-phonon scattering and randomly sampled four-phonon processes, after a fit of force constants to given forces (18 atoms, 405 three-phonon q-points): 3.0 min on 16 vCPUs (AMD EPYC).", "Together these used 5.2 vCPU-hours."]}}